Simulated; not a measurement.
{"formula": "H10B2N2", "space_group": "Pc", "property": "orbital make-up of the electronic states", "method": {"name": "r²SCAN+rVV10, with Löwdin's projections of the states", "program": "our DFT code", "known_error": "In our tests on 61 crystals, our DFT code and VASP agreed within 0.05 eV on a centre and 1 point on a share nine times in ten, but another choice of orbitals often changes a share by 10 to 60% of itself, and typically moves a centre by 0.1 eV, or by 0.3 for an early metal's d and 0.7 for a metal's p."}, "notes": ["Our DFT code projects the states on free atoms' orbitals, made orthogonal by Löwdin's method, and our own script averages over energy, so counts and shares are approximate.", "A shell's centre is the mean energy of the middle 80% of its filled states, over all its element's atoms, and its marks are the means around their 10% and 90% points. Its count includes its share of the bonds, so a formally empty shell has one too.", "What a shell has below the lowest energy that is counted, as in the 2s bands of N, O and F, is left out, so its count can be short.", "Energies are from the valence-band top, and states are counted down to −12 eV. A shell may have gaps between its marks, so its centre is a mean and needn't be a level. Weight in a distant band can pull a mark far out, and the centre too.", "The shares of the highest filled and the lowest empty state are means over any states that are degenerate with them. Those within 0.3 eV can differ, since a flatter band nearby can outweigh that state.", "The remaining notes are on the crystal's structure and ground state.", "In a crystal of molecules, the gap in r²SCAN+rVV10 was typically 35 to 45% narrower than by G₀W₀ in our tests."], "caution": "Some of these results are doubtful; see the notes after them.", "values": {"filled_shells": {"N 2p": {"electrons_per_atom": 4.2, "centre_eV": -5.63, "lower_mark_eV": -7.4, "upper_mark_eV": -2.0}, "H 1s": {"electrons_per_atom": 0.7, "centre_eV": -3.3, "lower_mark_eV": -7.2, "upper_mark_eV": -0.4}, "B 2p": {"electrons_per_atom": 2.3, "centre_eV": -1.63, "lower_mark_eV": -5.4, "upper_mark_eV": -0.4}}, "shares_within_0.3_eV_of_the_valence_band_top_percent": {"H 1s": 50, "B 2p": 45, "N 2p": 4, "the rest": 1}, "shares_within_0.3_eV_of_the_conduction_band_bottom_percent": {"H 1s": 32, "B 2p": 24, "N 2p": 4, "the rest": 41}, "shares_of_the_highest_filled_state_percent": {"H 1s": 51, "B 2p": 47, "N 2p": 2}, "shares_of_the_lowest_empty_state_percent": {"H 1s": 34, "B 2p": 22, "N 2p": 3, "the rest": 42}}, "structure": {"cell": {"a": 7.271, "b": 4.363, "c": 7.452, "beta": 121.55}, "sites": [["N", "2a", 0, 0.2549, 0], ["N", "2a", 0.4086, 0.2564, 0.2734], ["H", "2a", 0.023, 0.1847, 0.8824], ["H", "2a", 0.1471, 0.2499, 0.3541], ["H", "2a", 0.1825, 0.1351, 0.7266], ["H", "2a", 0.4128, 0.4896, 0.2652], ["H", "2a", 0.4414, 0.1767, 0.164], ["H", "2a", 0.5704, 0.2559, 0.6325], ["H", "2a", 0.6054, 0.128, 1.0057], ["H", "2a", 0.7711, 0.2508, 0.5256], ["H", "2a", 0.8546, 0.1674, 0.967], ["H", "2a", 0.9817, 0.4871, 0.9885], ["B", "2a", 0.1851, 0.144, 0.2262], ["B", "2a", 0.6008, 0.1526, 0.4984]], "relaxed_in": "r²SCAN+rVV10", "starting_structure": "a calculated one from the Materials Cloud three-dimensional crystals database, as copied in the data set Massive Atomic Diversity"}, "ground_state": {"method": "r²SCAN+rVV10", "program": "our DFT code", "energy_above_hull_meV_per_atom": 50, "magnetic_order": "none"}, "notes_on_the_results": {"notes": ["The rest of the states lies in shells that aren't named, such as most elements' outer s, or in no orbital, as between the atoms. At the conduction-band bottom it is so large that the named shells are a poor description."]}, "run_times": {"this_property": ["Our DFT code, r²SCAN+rVV10 single point with density of states (28 atoms, 96 k-points, 1,053-point k-mesh for the density of states): 32 s on 16 vCPUs (AMD EPYC)."]}}